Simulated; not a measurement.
{"formula": "ErVO4", "space_group": "I4_1/amd", "property": "formation and cohesive energy", "units": {"formation energy": "eV per atom"}, "notes": ["The measured volume is a single paper's, mostly at room temperature, and other papers' can differ from it by 1 or 2%.", "These energies are for 0 K, without zero-point motion, and without spin–orbit coupling unless their method names it.", "The starting structure is a measured one from the Crystallography Open Database, with 12 atoms in the primitive cell.", "Our PAW files hold the 4f electrons of Er in the core, as those of a trivalent ion, so its 4f moments and levels are left out unless a method treats that shell by name.", "The ground states with a U are in PBE+U (U = 2.4 eV on V).", "A method without structure_from relaxed the crystal itself. Its time sums all of its runs on this crystal, with any search of magnetic orders. A method with structure_from starts from that ground state, whose runs its time leaves out, and so does one with relaxed_again_from, which then relaxes the crystal by its own method. Runs on elements and free atoms, which many crystals share, are mostly left out too. Machines differ, so like runs' times can differ severalfold. K-points are counted before symmetry."], "calculated": {"the local density approximation": [{"method": "LDA", "program": "our DFT code", "notes": ["Its PAW files were made for PBE, and in tests two programs' LDA formation energies typically differed by 0.01 eV per atom, and by 0.02 in oxides."], "values": {"formation energy": -3.365}, "volume_above_measured_percent": -5.6, "vCPU_hours": 0.03, "longest_run": "Our DFT code, LDA relaxation (12 atoms, 4×4×4 k-mesh, 5 steps): 6 s on 4 vCPUs (AMD EPYC)"}], "GGAs": [{"method": "BLYP", "program": "our DFT code", "values": {"formation energy": -3.208}, "volume_above_measured_percent": 3.8, "vCPU_hours": 0.039, "longest_run": "Our DFT code, BLYP relaxation (12 atoms, 4×4×4 k-mesh, 6 steps): 8 s on 4 vCPUs (AMD EPYC)"}, {"method": "PBE", "program": "our DFT code", "values": {"formation energy": -3.052}, "volume_above_measured_percent": 1.0, "vCPU_hours": 0.042, "longest_run": "Our DFT code, PBE relaxation (12 atoms, 4×4×4 k-mesh, 6 steps): 7 s on 4 vCPUs (AMD EPYC)"}, {"method": "PBEsol", "program": "our DFT code", "values": {"formation energy": -3.11}, "volume_above_measured_percent": -2.6, "vCPU_hours": 0.046, "longest_run": "Our DFT code, PBEsol single point (12 atoms, 4×4×4 k-mesh, spin-polarised): 9 s on 4 vCPUs (Intel Xeon)"}, {"method": "revPBE", "program": "our DFT code", "values": {"formation energy": -2.912}, "volume_above_measured_percent": 3.2, "vCPU_hours": 0.034, "longest_run": "Our DFT code, revPBE relaxation (12 atoms, 4×4×4 k-mesh, 6 steps): 8 s on 4 vCPUs (AMD EPYC)"}, {"method": "RPBE", "program": "our DFT code", "values": {"formation energy": -2.907}, "volume_above_measured_percent": 4.1, "vCPU_hours": 0.05, "longest_run": "Our DFT code, RPBE relaxation (12 atoms, 4×4×4 k-mesh, 6 steps): 17 s on 4 vCPUs (Intel Xeon)"}], "GGAs with dispersion forces": [{"method": "BEEF-vdW", "program": "VASP 6.6.1", "values": {"formation energy": -3.068}, "volume_above_measured_percent": 2.3}, {"method": "optB86b-vdW", "program": "VASP 6.6.1", "values": {"formation energy": -3.217}, "volume_above_measured_percent": -0.9}, {"method": "optB88-vdW", "program": "VASP 6.6.1", "values": {"formation energy": -3.309}, "volume_above_measured_percent": -0.1}, {"method": "PBE+D3", "program": "our DFT code", "values": {"formation energy": -3.066}, "volume_above_measured_percent": -0.8, "vCPU_hours": 0.043, "longest_run": "Our DFT code, PBE+D3 relaxation (12 atoms, 4×4×4 k-mesh, 8 steps): 10 s on 4 vCPUs (AMD EPYC)"}, {"method": "rev-vdW-DF2", "program": "VASP 6.6.1", "values": {"formation energy": -3.207}, "volume_above_measured_percent": -0.7}, {"method": "revPBE+D3", "program": "our DFT code", "values": {"formation energy": -2.944}, "volume_above_measured_percent": -0.4, "vCPU_hours": 0.039, "longest_run": "Our DFT code, revPBE+D3 relaxation (12 atoms, 4×4×4 k-mesh, 7 steps): 9 s on 4 vCPUs (AMD EPYC)"}, {"method": "rVV10", "program": "VASP 6.6.1", "values": {"formation energy": -3.235}, "volume_above_measured_percent": 1.7}, {"method": "vdW-DF-cx", "program": "VASP 6.6.1", "values": {"formation energy": -3.151}, "volume_above_measured_percent": -1.7}, {"method": "vdW-DF2", "program": "VASP 6.6.1", "values": {"formation energy": -3.389}, "volume_above_measured_percent": 5.5}, {"method": "vdW-DF3-opt2", "program": "VASP 6.6.1", "values": {"formation energy": -3.241}, "volume_above_measured_percent": -1.2}], "meta-GGAs": [{"method": "LAK", "program": "VASP 6.6.1", "values": {"formation energy": -3.334}, "volume_above_measured_percent": 0.3, "notes_on_the_results": {"notes": ["Its formation energy is from hcp Er (space group P6_3/mmc, with weak ferromagnetic 5d moments in LAK), bcc V (space group Im-3m, antiferromagnetic in LAK, unlike the real metal) and O₂ molecules."]}}, {"method": "MS2", "program": "VASP 6.6.1", "values": {"formation energy": -3.107}, "volume_above_measured_percent": -2.2}, {"method": "revTPSS", "program": "VASP 6.6.1", "notes": ["In our tests this functional took one or more elements, which it isn't run on, to energies that seem too low by over 0.1 eV per atom. A compound could do the same."], "values": {"formation energy": -3.022}, "volume_above_measured_percent": -0.5}, {"method": "r²SCAN+D3", "program": "our DFT code", "values": {"formation energy": -3.329}, "volume_above_measured_percent": -2.4, "vCPU_hours": 0.042, "longest_run": "Our DFT code, r²SCAN+D3 relaxation (12 atoms, 4×4×4 k-mesh, 6 steps): 6 s on 4 vCPUs (AMD EPYC)"}, {"method": "SCAN", "program": "VASP 6.6.1", "values": {"formation energy": -3.323}, "volume_above_measured_percent": -2.7, "notes_on_the_results": {"notes": ["Its formation energy is from hcp Er (space group P6_3/mmc, with weak ferromagnetic 5d moments in SCAN), bcc V (space group Im-3m, ferromagnetic in SCAN, unlike the real metal) and O₂ molecules."]}}], "functionals with a Hubbard U": [{"method": "PBE+U", "program": "our DFT code", "is_fitted_to_such_measurements": true, "notes": ["The reference energies of O₂, F₂, Cl₂ and each metal with a U, and most values of U, were fitted to measured formation enthalpies, which may have included this crystal's."], "values": {"formation energy": -3.2}, "volume_above_measured_percent": 1.2, "vCPU_hours": 0.049, "longest_run": "Our DFT code, PBE+U relaxation (12 atoms, 4×4×4 k-mesh, 7 steps): 11 s on 4 vCPUs (AMD EPYC)"}], "hybrid functionals": [{"method": "HSE06+D3", "program": "our DFT code", "values": {"formation energy": -3.149}, "volume_above_measured_percent": -3.8, "vCPU_hours": 0.59, "longest_run": "Our DFT code, HSE06+D3 relaxation (12 atoms, 3×3×3 k-mesh, 5 steps): 86 s on 16 vCPUs (Intel Xeon)", "notes_on_the_results": {"notes": ["Its formation energy is from hcp Er (space group P6_3/mmc, with weak ferromagnetic 5d moments in HSE06+D3), bcc V (space group Im-3m, ferromagnetic in the lowest state that our search found in HSE06+D3, unlike the real metal; the moments lower it by about 35 meV per atom) and O₂ molecules."]}}, {"method": "r²SCAN0", "program": "our DFT code", "values": {"formation energy": -3.34}, "volume_above_measured_percent": -3.2, "vCPU_hours": 0.39, "longest_run": "Our DFT code, r²SCAN0 relaxation (12 atoms, 3×3×3 k-mesh, 6 steps): 50 s on 16 vCPUs (AMD EPYC)", "notes_on_the_results": {"notes": ["Its formation energy is from hcp Er (space group P6_3/mmc, with weak ferromagnetic 5d moments in r²SCAN0), bcc V (space group Im-3m, ferromagnetic in the lowest state that our search found in r²SCAN0, unlike the real metal) and O₂ molecules."]}}]}, "without_a_value": [{"methods": ["AM05 in VASP"], "why": "It ran, and gave no value of this that we count. Its report says: Elemental O couldn't be calculated in AM05, so there is no formation energy."}, {"methods": ["OFR2 in VASP"], "why": "Our set-up doesn't run it."}]}